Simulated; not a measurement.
{"formula": "MgH4C4O6", "space_group": "C2/c", "property": "refractive index and optical absorption", "method": {"name": "r²SCAN by independent particles, moved to HSE06's gap, without excitons, local fields, phonons or spin–orbit coupling", "program": "dft", "known_error": "In our tests on 54 crystals with direct gaps over 1.2 eV, it missed the refractive index measured below the gap by 3% on average, while Abbe numbers were about a quarter too high, and absorption near the edge was often only half the measured."}, "notes": ["Local fields, which are strong in a molecule or a molecular ion, would lower the index most along its bonds, and can halve the birefringence, though they hardly changed a carbonate's.", "The onsets share the error of HSE06's gap. In our tests on 19 crystals other than halides to which it gave over 6 eV, HSE06 missed the measured gap, mostly an edge of absorption, by 0.65 eV on average, and was usually too narrow.", "Coordinates of k are in the reciprocal axes of the conventional cell.", "The remaining notes are on the crystal's structure and ground state.", "The gap in r²SCAN is typically 20 to 30% too narrow, by our tests."], "values": {"refractive_index_at_long_wavelengths": 1.58, "electronic_permittivity": 2.49, "refractive_index_at_589_nm": 1.59, "refractive_index_at_589_nm_by_polarisation": {"perpendicular to the bc plane": 1.51, "along c": 1.63, "along b": 1.64}, "birefringence_at_long_wavelengths": 0.116, "birefringence_at_589_nm": 0.123, "abbe_number": 61, "onset_of_direct_absorption_at_1_per_μm_eV": 6.07, "onset_above_band_gap_eV": 0.03, "onset_of_direct_absorption_at_10_per_μm_eV": 6.38, "direct_absorption_at_589_nm_per_μm": 0, "efficiency_of_an_ideal_solar_cell_0.5_μm_thick_by_direct_absorption_percent": 0.0}, "structure": {"cell": {"a": 6.774, "b": 9.36, "c": 9.437, "beta": 108.1}, "sites": [["Mg", "4e", 0, 0.1434, 0.25], ["H", "8f", 0.0956, 0.1609, 0.5556], ["H", "8f", 0.0722, 0.3534, 0.9248], ["C", "8f", 0.1538, 0.283, 0.0166], ["C", "8f", 0.2271, 0.3695, 0.1608], ["O", "8f", 0.0215, 0.1733, 0.0372], ["O", "8f", 0.2123, 0.0061, 0.8457], ["O", "8f", 0.2242, 0.3047, 0.2782]], "relaxed_in": "r²SCAN", "starting_structure": "a measured one from the Crystallography Open Database"}, "ground_state": {"method": "r²SCAN", "program": "dft", "energy_above_hull_meV_per_atom": 137, "magnetic_order": "none"}, "notes_on_the_results": {"notes": ["Every transition is moved up by 1.31 eV, which makes the least direct gap 6.06 eV, as in HSE06. That is also its band gap, to within 0.02 eV.", "The transition across r²SCAN's least direct gap, at a point near k = (0.49, 0, −0.59), is weak: its Kane energy 2|p|²/m is 0.09 eV, as a mean over polarisations. The first transition at that point whose mean Kane energy is 1 eV or more lies 2.29 eV higher.", "Some polarisation reaches 1 per μm at 6.06 eV, and at 6.34 eV all of them do, a spread of 0.28 eV. The first polarisation lies along c and the last at 36° from a, 71° apart.", "Up to 13 eV, the mean ε₂, smoothed, has 5 peaks, of which the lowest in energy and the most prominent are 0.66 at 6.5 eV, 2.2 at 8.3 eV, 1.4 at 9.5 eV and 1.8 at 10.5 eV."]}, "run_times": {"this_property": ["HSE06 single point with band energies (30 atoms, 18 k-points, bands at 7 k-points): 26 s on 16 vCPUs (AMD EPYC).", "r²SCAN single point with independent-particle optics (30 atoms, 63 k-points, 71 empty bands): 6.9 min on 4 vCPUs (AMD EPYC).", "r²SCAN single point with independent-particle optics (30 atoms, 63 k-points, 1 k-point for the optics, 49 empty bands): 12 s on 16 vCPUs (AMD EPYC).", "Together these used 38 vCPU-minutes."]}}